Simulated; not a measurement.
{"what": "the Ge 2p and O 1s XPS lines at a defect", "defect": "a dangling bond on Ge, backed by three Ge", "place": "0.0 Å into the Ge from interface 2, Ge(001) under GeO₂", "stack": "GeO₂ on Ge(001) (model 2)", "series": ["XPS lines: the dangling bonds of one stack, in a stack of GeO₂ on Ge(001) (model 2)"], "model": "The clean cell has 192 atoms and is 11.4 × 11.4 Å in the plane. It repeats 18 Å of Ge and 10 Å of amorphous GeO₂, with no vacuum. In the plane the Ge has r²SCAN's lattice constant (a = 5.677 Å). The film is one small, fully bonded network of about 3.7 g/cm³, which stands in for the glass. The channel's atoms with one, two and three bonds to O number 3, 6 and 1 at interface 1, and 3, 3 and 4 at interface 2. The cell is one of 48 networks that were annealed by switching bonds under a model of springs, with four H atoms on chosen sorts of site. The learned potential PET-MAD relaxed the lowest, and r²SCAN chose among eight for a low energy, a clean gap, a small field in the channel and a usual density. The cell was aged until 47 anneals and pushes with PET-MAD proposed nothing that r²SCAN put 0.01 eV lower. r²SCAN then relaxed its atoms and its period. A real interface has many local structures, and this is only one.", "method": "XPS binding energies by ΔSCF in VASP 6.6.1, with plane waves to 420 eV and PAW potentials, in the screened hybrid HSE06, the meta-GGA r²SCAN and the GGA PBEsol, each self-consistent. A binding energy is the total energy with one core electron taken from one atom, less the ground state's, with the atoms held. The valence electrons relax about the hole. The hole is spherical and has no spin, and the other core electrons are frozen, so there are no multiplets, spin–orbit splittings, satellites or widths. The structures were relaxed beforehand in our DFT code's HSE06. The runs have the one k-point (¼, ¼, ¼). The electron leaves the cell, and the hole's periodic images are removed by this study's own solution of Komsa and Pasquarello's model, with the layers' calculated optical permittivities. That leaves a lone hole at its nearest interface, with the thick layer on each side going on for ever, and with any layer of under 8.5 Å between them as it is. No layer has free carriers. The defect has the lowest form that a search found near its site, from starts that were built by rule or proposed by learned potentials. It's named as it was built, and its bonds show what it became. Only a few of the added and near atoms have a hole. Most near ones were picked for a bond to an added atom or for the largest change of their potential in our DFT code, so they aren't typical. Each charge has the spin that a search for lower electronic states found in our DFT code, and keeps it with the hole. Of the charges that stayed at the defect, those given are up to three that HSE06 has lowest as the Fermi level crosses the gap of Ge, with the one at its top, and the neutral one of a bare O vacancy. None under −4 was tried, and those over +4 only for some impurities and added protons. The defect's own images are removed by that model too, with static permittivities, and its cell is lined up with the clean stack at the far atoms. The PAW files are Ge_d_GW, H and O. VASP's warning from BRMIX comes once, as a charged cell's run starts from neutral atoms' densities, and is harmless there. Where mixing didn't settle, a run went on by direct minimisation, and any error from FEXCP is that first try's.", "known_errors": "Against measurements, this study's HSE06 values (r²SCAN's at metals) were off on average by 0.32 eV (28.4%) in 55 shifts of atoms at interfaces or defects (with the right sign in 50 of the 51 of 0.3 eV or more), 0.33 eV (12.1%) in 16 shifts between layers (with the right sign in 16 of the 16 of 0.3 eV or more) and 0.42 eV (42% of a typical shift of 1 eV) in 38 lines counted from another element's or from a metal's Fermi level. Our marks are 25% with nine right signs in ten for each of the first two groups, and 0.5 eV for the third. By those, the first misses. Without GeO₂'s values, whose miss led us to change Ge's PAW file, the first group was 0.29 eV (26.6%) off, and the first misses. 49 more measured values have no calculated one. A measured peak's assignment to a bonding is itself often inferred, and some were measured on another shell, as Ga's and Ge's 3d. Of the shifts in the first two groups, Ge's 5 were 0.70 eV (39%) off, too small; O's 12 were 0.50 eV (32.1%) off. As a test of the frozen core, HSE06's shifts between gas molecules were set against all-electron ΔSCF in PySCF: Ge 2p was, on average over 4 shifts, 0.04 eV (1%) too large; O 1s was, on average over 15 shifts, 0.02 eV (1%) off. In r²SCAN, a cell of twice the area moved six shifts in three clean stacks by up to 0.04 eV (4% of a shift of 1 eV), and a 4 × 4 mesh of k-points by up to 0.01. A shift between two layers includes this model's interface dipole. Its error can only be judged from the band offsets, which have the functional's own error too. In our DFT code's HSE06 its barrier for holes from Ge into amorphous GeO₂, as a mean over its interfaces, is 0.71 eV (18%) under the median of 3 laboratories' measurements, which span 0.9 eV. Over this study's defects the size checks average 0.02, 0.03 and 0.07 eV at charges 0, ±1 and ±2 (about 9, 3 and 6% of the initial-state changes), though far-reaching forms have none. At ±3 and ±4, where few have one, the correction for the defect's images averages 0.4 eV (25%). No higher charge has one, so those are the least sure. ", "notes": ["An unpaired electron splits the lines of the atoms that it lies on, and the values are of the mean.", "No value is given where it wasn't run, as r²SCAN's hole had drawn electrons into an empty level. That is so in HSE06 for Ge5 in charge 0.", "No value is given where the hole pulls an empty level under the filled ones, and draws electrons into it, which sudden photoemission need not do. That is so in r²SCAN and PBEsol for Ge5 in charge 0."], "conventions": "A shift is positive where the binding energy is higher, and counts from a layer's mean line in the clean stack: Ge 2p from that of the Ge and O 1s from that of the amorphous GeO₂. A mean line is that of the layer's regular inner atoms, with their mean initial state and the mean screening of up to three of them. A shift's initial-state part is that of the core's Kohn–Sham level in the ground state, and its final-state part is the rest, which comes from how the hole is screened. Each binding energy is calculated as a difference from the same line in a gas, and put on an absolute scale by the measured O 1s at 539.9 eV in H₂O (as given in Huang, J. Chem. Theory Comput., 20, 7990, 2024). A shift uses no measured value. The valence edge of Ge is its bulk's, at the layer's middle in the clean stack, in each functional's own bands, and a crystal's includes spin–orbit coupling. Its distance from this cell's last filled level is our DFT code's, with r²SCAN's for PBEsol. A measurement from the Fermi level is higher by that level's height over the edge. An IAO charge is an atom's charge in our DFT code's intrinsic atomic orbitals, in HSE06, without the hole. Atoms keep their numbers in the clean stack. A depth counts from the plane that divides two layers, which an interface's own atoms can lie on either side of. Both interfaces are Ge(001) under GeO₂. Added atoms follow the last. A change is an atom's binding energy with the defect, less its own in the clean stack. Places in Å count from the defect's centre, with z across the layers. A size check is what a cell of twice the area, relaxed again, would add to a line's initial-state part, going by the potential at that atom in our DFT code's HSE06. The values don't include it.", "mean_lines_of_the_clean_stack": [{"line": "Ge 2p", "layer": "Ge", "inner_atoms": 67, "of_which_a_hole_counts_in_the_mean": 1, "shift_eV": "the zero", "Ge 2p binding energy from the valence edge of Ge, less that of gaseous GeH₄ from the vacuum, eV": {"HSE06": -7.54, "r²SCAN": -7.46, "PBEsol": -7.23}, "standard_deviation_of_their_initial_state_shifts_in_PBEsol_eV": 0.06, "slope_of_the_layer's_initial_state_shifts_along_z_in_PBEsol_eV_per_nm": 0.01, "part of the line that is screening by the other layers, in the continuum model, eV": 0.02}, {"line": "Ge 2p", "layer": "amorphous GeO₂", "inner_atoms": 12, "of_which_a_hole_counts_in_the_mean": 3, "shift_eV": {"HSE06": 2.24, "r²SCAN": 2.2, "PBEsol": 2.02}, "Ge 2p binding energy from the valence edge of Ge, less that of gaseous GeH₄ from the vacuum, eV": {"HSE06": -5.3, "r²SCAN": -5.26, "PBEsol": -5.21}, "standard_deviation_of_their_initial_state_shifts_in_PBEsol_eV": 0.08, "slope_of_the_layer's_initial_state_shifts_along_z_in_PBEsol_eV_per_nm": 0.16, "part of the line that is screening by the other layers, in the continuum model, eV": -0.23}, {"line": "O 1s", "layer": "amorphous GeO₂", "inner_atoms": 23, "of_which_a_hole_counts_in_the_mean": 3, "shift_eV": "the zero", "O 1s binding energy from the valence edge of Ge, eV": {"HSE06": 531.27, "r²SCAN": 531.46, "PBEsol": 531.68}, "standard_deviation_of_their_initial_state_shifts_in_PBEsol_eV": 0.1, "slope_of_the_layer's_initial_state_shifts_along_z_in_PBEsol_eV_per_nm": 0.16, "part of the line that is screening by the other layers, in the continuum model, eV": -0.22}], "the_same_atoms_in_the_clean_stack": [{"atom": "Ge5", "place": "0.2 Å into the Ge from interface 2", "bonds_angstrom": {"H103": 1.517, "Ge14": 2.46, "Ge6": 2.479, "Ge13": 2.524}, "iao_charge": 0.04, "Ge 2p shift, eV": {"HSE06": 0.24, "r²SCAN": 0.23, "PBEsol": 0.19}, "parts_of_PBEsol's_shift_eV": {"initial_state": 0.0, "final_state": 0.19}}, {"atom": "O174", "place": "1.7 Å into the amorphous GeO₂ from interface 2", "bonds_angstrom": {"Ge117": 1.749, "Ge6": 1.752}, "bond_angles_degrees": [123], "iao_charge": -0.82, "O 1s shift, eV": {"HSE06": -0.55, "r²SCAN": -0.55, "PBEsol": -0.55}, "parts_of_PBEsol's_shift_eV": {"initial_state": -0.04, "final_state": -0.51}}], "with_the_defect": [{"charge": "0", "net_spin_moment_mu_B": 1, "hirshfeld_spins_in_dft's_HSE06": {"Ge5": 0.49}, "Fermi levels at which our DFT code's HSE06 has it lowest of the charges that stayed at the defect, in eV over the valence edge of Ge where that layer comes nearest, in a gap of 0.67 eV": [0.0, 0.02], "place": "at interface 2", "atoms_with_a_hole": [{"atom": "Ge5", "which": "0.0 Å from the defect's centre", "place": "at interface 2", "bonds_angstrom": {"Ge14": 2.496, "Ge6": 2.515, "Ge13": 2.571}, "bond_angles_degrees": [100, 104, 106], "iao_charge": 0.04, "size_check_eV": 0.0}, {"atom": "O174", "which": "3.7 Å from the defect's centre", "place": "1.8 Å into the amorphous GeO₂ from interface 2", "bonds_angstrom": {"Ge117": 1.746, "Ge6": 1.755}, "bond_angles_degrees": [123], "iao_charge": -0.82, "O 1s shift, eV": {"HSE06": -0.67, "r²SCAN": -0.68, "PBEsol": -0.7}, "parts_of_PBEsol's_shift_eV": {"initial_state": -0.15, "final_state": -0.55}, "change_eV": {"HSE06": -0.12, "r²SCAN": -0.13, "PBEsol": -0.15}, "parts_of_PBEsol's_change_eV": {"initial_state": -0.11, "final_state": -0.04}, "size_check_eV": 0.01}], "near_atoms_angstrom": {"Ge5": [0.0, 0.0, 0.0], "Ge14": [1.06, -1.66, 1.54], "Ge6": [1.91, 1.62, -0.26], "Ge13": [-1.75, 1.17, 1.48], "O161": [0.52, -0.75, -3.05], "O102": [1.93, 2.89, 0.99], "O101": [3.52, 0.91, 0.04], "O174": [2.11, 2.44, -1.79], "O162": [2.23, -2.84, 0.86], "O164": [-1.93, 0.63, -3.11], "Ge22": [2.27, -0.11, 3.04], "O169": [-3.44, -0.94, -1.34], "Ge23": [-0.73, -2.82, 2.77], "Ge112": [-3.06, 2.7, 0.09], "Ge4": [-0.58, 0.13, -4.08], "Ge21": [-0.67, 2.75, 3.02], "O176": [2.57, -2.44, -2.23]}, "PBEsol's initial-state changes of the near atoms' lines, with no hole, eV": {"Ge5 2p": -0.06, "Ge14 2p": 0.02, "Ge6 2p": -0.16, "Ge13 2p": -0.08, "O161 1s": 0.06, "O102 1s": -0.06, "O101 1s": -0.07, "O174 1s": -0.11, "O162 1s": 0.0, "O164 1s": 0.02, "Ge22 2p": 0.05, "O169 1s": -0.01, "Ge23 2p": -0.02, "Ge112 2p": -0.05, "Ge4 2p": 0.0, "Ge21 2p": -0.02, "O176 1s": -0.02}}, {"charge": "−1", "net_spin_moment_mu_B": 0, "Fermi levels at which our DFT code's HSE06 has it lowest of the charges that stayed at the defect, in eV over the valence edge of Ge where that layer comes nearest, in a gap of 0.67 eV": [0.02, 0.67], "place": "0.3 Å into the amorphous GeO₂ from interface 2", "atoms_with_a_hole": [{"atom": "Ge5", "which": "0.0 Å from the defect's centre", "place": "0.3 Å into the amorphous GeO₂ from interface 2", "bonds_angstrom": {"Ge14": 2.546, "Ge6": 2.569, "Ge13": 2.638}, "bond_angles_degrees": [89, 94, 97], "iao_charge": -0.08, "Ge 2p shift, eV": {"HSE06": -0.77, "r²SCAN": -0.77, "PBEsol": -0.63}, "parts_of_PBEsol's_shift_eV": {"initial_state": -0.83, "final_state": 0.2}, "change_eV": {"HSE06": -1.02, "r²SCAN": -1.0, "PBEsol": -0.82}, "parts_of_PBEsol's_change_eV": {"initial_state": -0.83, "final_state": 0.01}, "size_check_eV": 0.0}, {"atom": "O174", "which": "3.7 Å from the defect's centre", "place": "1.7 Å into the amorphous GeO₂ from interface 2", "bonds_angstrom": {"Ge117": 1.734, "Ge6": 1.78}, "bond_angles_degrees": [125], "iao_charge": -0.83, "O 1s shift, eV": {"HSE06": -1.16, "r²SCAN": -1.11, "PBEsol": -1.05}, "parts_of_PBEsol's_shift_eV": {"initial_state": -0.54, "final_state": -0.51}, "change_eV": {"HSE06": -0.61, "r²SCAN": -0.56, "PBEsol": -0.5}, "parts_of_PBEsol's_change_eV": {"initial_state": -0.5, "final_state": 0.0}, "size_check_eV": 0.0}], "near_atoms_angstrom": {"Ge5": [0.0, 0.0, 0.0], "Ge14": [1.18, -1.44, 1.74], "Ge6": [1.96, 1.66, 0.08], "Ge13": [-1.53, 1.22, 1.77], "O161": [0.7, -0.65, -2.86], "O164": [-1.86, 0.63, -2.94], "O169": [-3.34, -0.86, -1.06], "O174": [2.21, 2.55, -1.45], "O162": [2.36, -2.7, 1.16], "O101": [3.62, 1.03, 0.36], "O102": [2.03, 2.97, 1.31], "Ge4": [-0.45, 0.21, -3.84], "Ge89": [-3.34, 0.59, -2.03], "Ge124": [1.31, -2.28, -3.01], "Ge112": [-2.88, 2.76, 0.42], "Ge23": [-0.56, -2.64, 3.05], "O176": [2.69, -2.37, -1.96]}, "PBEsol's initial-state changes of the near atoms' lines, with no hole, eV": {"Ge5 2p": -0.83, "Ge14 2p": -0.45, "Ge6 2p": -0.6, "Ge13 2p": -0.46, "O161 1s": -0.1, "O164 1s": -0.21, "O169 1s": -0.21, "O174 1s": -0.5, "O162 1s": -0.33, "O101 1s": -0.41, "O102 1s": -0.39, "Ge4 2p": -0.16, "Ge89 2p": -0.21, "Ge124 2p": -0.13, "Ge112 2p": -0.28, "Ge23 2p": -0.27, "O176 1s": -0.12}}], "agreement_of_the_functionals_on_the_changes": {"margin": 0.1, "all methods": {"on_each_atom's_sign": {"agree": 3, "disagree": 0}, "on_each_pair's_order": {"agree": 3, "disagree": 0}}, "r²SCAN against HSE06": {"on_each_atom's_sign": {"agree": 3, "disagree": 0}, "on_each_pair's_order": {"agree": 3, "disagree": 0}, "mean_difference": 0.02, "mean_absolute_difference_as_percent_of_the_mean_size": 4.6, "mean_absolute_difference_in_changes_between_atoms_as_percent_of_their_mean_size": 6.7}, "PBEsol against HSE06": {"on_each_atom's_sign": {"agree": 3, "disagree": 0}, "on_each_pair's_order": {"agree": 3, "disagree": 0}, "mean_difference": 0.0933, "mean_absolute_difference_as_percent_of_the_mean_size": 19.4, "mean_absolute_difference_in_changes_between_atoms_as_percent_of_their_mean_size": 25.6}}, "median minutes for one hole on 32 CPUs, with each functional starting from the last one's orbitals": {"PBEsol": 8.2, "r²SCAN": 8.7, "HSE06": 55.9}, "run_times": ["single points of the ground state in VASP, in PBEsol, then r²SCAN, then HSE06, 3 runs (191 to 192 atoms): 4,344 to 7,416 s each on 32 vCPUs (AMD EPYC).", "single points with a core hole in VASP, in PBEsol, then r²SCAN, then HSE06, 12 runs (191 to 192 atoms): 2,887 to 7,060 s each on 32 vCPUs (AMD EPYC, Intel Xeon).", "single points with a core hole in VASP, in PBEsol, then r²SCAN (191 atoms): 2,799 s on 32 vCPUs (AMD EPYC)."]}